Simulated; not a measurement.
{"formula": "W2NiIr9", "space_group": "P4/mmm", "property": "Bader charges", "method": {"name": "r²SCAN, with Bader's analysis of the density", "program": "our DFT code", "known_error": "In our tests on over 100 crystals, our DFT code's and VASP's mean charges of an element differed by 0.01 e in the median, and by about 0.3 e at most, in perchlorates, where our DFT code's match a calculation with all the electrons."}, "notes": ["Sites are numbered by element in the order of the structure's list, and are given only where an element's atoms differ by 0.05 e or more.", "A Bader charge is not an oxidation state: in a salt it's usually smaller, and in an alloy it also counts how the atoms share the space.", "Our own script averages the atoms' charges, and gives any maximum of the density on a bond between two like atoms of a non-metal or metalloid to those atoms.", "Electrons between the atoms, as in an electride, count as an atom's unless the density has a maximum there.", "The values leave out spin–orbit coupling."], "caution": "The crystal's structure or ground state is in some doubt; see the notes after the results.", "structure": {"cell": {"a": 3.852, "c": 11.478}, "sites": [["W", "2g", 0, 0, 0.3245], ["Ni", "1a", 0, 0, 0], ["Ir", "1c", 0.5, 0.5, 0], ["Ir", "2e", 0, 0.5, 0.5], ["Ir", "2h", 0.5, 0.5, 0.3335], ["Ir", "4i", 0, 0.5, 0.1674]], "relaxed_in": "r²SCAN", "starting_structure": "a calculated one from the Alexandria database"}, "values": {"mean_charges_e": {"W": 1.38, "Ni": 0.39, "Ir": -0.35}, "charges_of_unlike_sites_e": {"Ir1": -0.24, "Ir2": -0.42, "Ir3": -0.42, "Ir4": -0.31}, "mean_basin_volumes_Å3": {"W": 11.7, "Ni": 10.0, "Ir": 15.2}}, "ground_state": {"method": "r²SCAN", "program": "our DFT code", "energy_above_hull_meV_per_atom": 14, "magnetic_order": "antiferromagnetic"}, "notes_on_the_results": {"notes": ["The remaining notes are on the crystal's structure and ground state.", "Only some starts reach its moments, and DFT often gives such a metal moments that the real one lacks, so this one's may not be real."]}, "run_times": {"this_property": ["Our DFT code, r²SCAN single point with Bader charges (24 atoms, 320 k-points, spin-polarised): 97 s on 16 vCPUs (Intel Xeon)."]}}